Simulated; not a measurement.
{"step": "Rh(acac)(cod)* → Rh(cyclo[CH2CH2CHCHCH2CHCHCH])(acac)* + H*", "covered_by": "CO*, 9 in the cell, or 5.7 a nm²", "abbreviations": {"acac": "acetylacetonate, C5H7O2", "cod": "1,5-cyclooctadiene, C8H12"}, "face": "Rh(111)", "about": "Part of a network of reactions for the thermal atomic layer deposition of Rh on itself. The slab was cut from the crystal at rev-vdW-DF2's lattice (a = 3.811 Å), and is 6.6 Å thick, with its lowest 50% of atoms held. In rev-vdW-DF2's tests of this slab with Cl, CO and an adatom, a finer k-mesh than the energies' moved an energy of adsorption by up to 0.01 eV (0.6%), a wider cell (where the site was the same) by 0.04 eV (2.1%), and more held layers by 0.06 eV (3.0%), where the percentages are of those energies' mean size. The clean slab has no moment in rev-vdW-DF2, but r²SCAN+rVV10 has a magnetic state that is 3 meV an atom lower, which isn't used.", "method": "Plane-wave PAW DFT in our DFT code. rev-vdW-DF2 made the structures and vibrations, from starts that learned potentials proposed, and r²SCAN+rVV10, optB88-vdW and RPBE are single points on those structures. optB88-vdW is close kin to rev-vdW-DF2, so their agreement shows little. RPBE has no dispersion, so it binds large fragments too weakly, to the slab and to each other. A star marks what is adsorbed. Energies are electronic, with no zero-point energy unless they say so. PET-MAD ran with D3 dispersion. The slab is Rh100, with its lowest 50 atoms held, in a cell of 1.57 nm² by 25 Å, with a dipole correction. Its k-mesh is 2×2 shifted for structures and 3×3 for energies, which are extrapolated from a Gaussian smearing of 0.2 eV. Each energy had a search for lower electronic states. rev-vdW-DF2's also tested for a magnet, and the other methods have spin only where it found one. In a bond or a structure the slab's atoms are marked (s) and the layer's (l), and z is from the slab's highest atom under the layer alone. Atoms count as bonded within 1.22 times the sum of their covalent radii plus 0.1 Å, and hollows of different stacking aren't told apart. Wavenumbers are with the slab held still, so by the reduced mass the stretch of a bond to one of its atoms is too low, by up to about half where that atom is much the lighter. The layer is held still too, so the stretch of a heavy atom's bond to one of its light atoms can be several times too low. The layer's copies are spectators, and whatever the equation names is added to them. Every structure has that same count, which stay whole on the slab but are arranged anew, and its energy is taken against the layer alone, as its own search arranged it, which needn't be the lowest way. What is added can squeeze the spectators into the rest of a small cell, which can cost more than on a wide face at this coverage. Only a metal atom that is added, bare or in a complex, may bond to spectators, and not if one of its ligands is their like. Any other bond to one counts as another species, and so as another step. Whether such a layer would form, or last at a process's temperature, isn't tested here. Each reactant and product is at its lowest found, in a cell of its own with the whole layer. But Rh(acac)(cod)* was sought by landing the free molecule, so a lower form may lie behind a barrier. A path may pass through such a form, and the values still count from the given one.", "the_layer_alone_in_rev-vdW-DF2": {"copies_by_their_bonds": {"C to 3 Rh": 9}}, "search": "The learned potential PET-MAD began 18 scans and 40 guesses with the bonds half made, tried tops in 64 further arrangements of the spectators, and refined the lowest. DFT tried 3 of its lowest paths, and a lower one may exist. Moves between sites, of the spectators too, are taken to be faster than the step.", "known_errors": ["Against 15 barriers of small molecules on Ru, Rh, Ir and NiAl, derived from measurements (three are those of functionals that match molecular beams, one of them RPBE), the mean absolute error was 0.41 eV (46% of the mean size) in rev-vdW-DF2, 0.50 (55%) in r²SCAN+rVV10, 0.35 (39%) in optB88-vdW and 0.16 (18%) in RPBE. On average rev-vdW-DF2 put the 7 from the gas 0.56 eV (77%) too low, the 5 splittings on the surface 0.29 eV (31%) too low and the 3 recombinations 0.28 eV (22%) too high. In rev-vdW-DF2, 29 differences between them of over 0.2 eV (0.87 on average) were 58% off, and 86% had the right sign. So rev-vdW-DF2 missed our pass mark (0.2 eV and 25%, with differences under 50% off and 85% right in sign). RPBE met it. Trends between faces are barely tested. No measured case had a halogen, a precursor or a large ligand, or was on Mo or a silicide.", "In all 26 whole reactions that were checked against tabulated enthalpies (of metal halides, carbonyls and RuO₄), all four methods put the way from the gaseous precursor to the film too far uphill, by a mean 1.6 to 1.9 eV a molecule (47% to 57% of the mean size). Their spread doesn't show this error, and how it's shared among the steps is unknown.", "That check is of clean faces. Among spectators only two values were checked, water's binding among O on Ru and CO's barrier to burning among O on Rh (with 0.44 of a layer, against the measured 0.5), and the mean absolute error was 0.18 eV (20% of the mean size) in rev-vdW-DF2, 0.33 (37%) in r²SCAN+rVV10, 0.18 (21%) in optB88-vdW and 0.27 (30%) in RPBE. These are too few for a pass.", "A lower arrangement may exist. A fragment that is no step's reactant has seldom had such a start.", "Of 161 random states and tops on covered faces, a search twice as long from another seed found one lower by over 0.1 eV for 29 (18%), by 1.12 eV at most, and only a higher one for 25. It found one for 1 of the 2 that had none.", "In 14 random cases with no spin in the narrower cells, VASP's r²SCAN+rVV10 gave the saddles' heights over their two ends within 0.008 eV of this program's on average (1.0% of their mean size), and 0.04 eV at worst."], "outcome": "The top is a saddle that was converged on DFT's forces, with a negative curvature along its mode. DFT relaxations from its two sides gave the structures before and after it. Those could stop at 0.05 eV/Å, so either may be a shelf and no true minimum.", "top_above_the_reactants_eV": {"covered": {"rev-vdW-DF2": 0.69, "r²SCAN+rVV10": 0.7, "optB88-vdW": 0.91, "RPBE": 1.11, "range": "0.42 eV, 49% of their mean size (0.22 eV without RPBE)"}, "clean": {"rev-vdW-DF2": 0.74, "r²SCAN+rVV10": 0.71, "optB88-vdW": 0.89, "RPBE": 1.06}}, "top_above_the_free_molecule_eV": {"covered": {"rev-vdW-DF2": -2.16, "r²SCAN+rVV10": -3.05, "optB88-vdW": -2.22, "RPBE": 2.34, "range": "5.39 eV, 221% of their mean size (0.89 eV without RPBE)", "signs": "differ, but only by RPBE's"}, "clean": {"rev-vdW-DF2": -1.95, "r²SCAN+rVV10": -2.67, "optB88-vdW": -1.85, "RPBE": 1.56}}, "rise_of_the_top_from_the_clean_face_eV": {"rev-vdW-DF2": -0.21, "r²SCAN+rVV10": -0.38, "optB88-vdW": -0.37, "RPBE": 0.78, "range": "1.16 eV, 267% of their mean size (0.17 eV without RPBE)", "signs": "differ, but only by RPBE's"}, "rates": {"about": "By transition-state theory, at kT/h over the highest in free energy of the top and the two sides, with no tunnelling, diffusion or count of equivalent paths. Where two fragments meet, a constant is per site, and is to be multiplied by both coverages. The adsorbate's atoms vibrate harmonically on a rigid slab, with imaginary modes and those under 50 cm⁻¹ raised to that, which understates the entropy of what is loosely bound. They leave out the layer's own vibrations and the entropy of its arrangements. The products apart have no energy here, so no rise to them is counted.", "°C": [200, 300, 400], "forward": {"rev-vdW-DF2_zero_point_change_to_the_top_eV": -0.18, "rev-vdW-DF2_prefactor_over_the_top_at_300_°C_per_s": "2.4e+12", "log10_rate_constant_per_s": {"rev-vdW-DF2": [6.8, 7.9, 8.6], "r²SCAN+rVV10": [6.8, 7.8, 8.6], "optB88-vdW": [4.5, 6.0, 7.0], "RPBE": [2.4, 4.2, 5.5], "range": [4.4, 3.7, 3.1], "range_without_RPBE": [2.3, 1.9, 1.6]}}, "from_the_gas": {"about": "Of an ideal gas that is trapped at every collision, and then either leaves or takes this step, on 15 sites a nm². It assumes a free way to where the path begins, which may be a ready hole in the layer, so the real chance may be orders of magnitude lower.", "collisions_per_site_and_s_at_10_Pa": [4600.0, 4200.0, 3800.0], "log10_chance_per_collision_if_the_way_in_is_free": {"rev-vdW-DF2": [0.0, 0.0, 0.0], "r²SCAN+rVV10": [0.0, 0.0, 0.0], "optB88-vdW": [0.0, 0.0, 0.0], "RPBE": [-31.2, -27.1, -24.1], "range": [31.2, 27.1, 24.1], "range_without_RPBE": [0.0, 0.0, 0.0]}}}, "in_rev-vdW-DF2": {"apart": {"Rh(acac)(cod)*": "Rh to 2 Rh; C to 1 Rh (×3); O to 1 Rh (×2)", "H*": "H to 3 Rh"}, "along_the_path": {"before": {"eV_against_the_top_on_the_structures_mesh": -0.73, "parting_C23–H24_Å": 1.12, "bonded": "Rh to 2 Rh; C to 1 Rh (×3); O to 1 Rh (×2)"}, "top": {"eV_against_the_top_on_the_structures_mesh": 0.0, "parting_C23–H24_Å": 1.57, "bonded": "Rh to 2 Rh; C to 1 Rh (×4); O to 1 Rh (×2); H to 1 Rh (×2)"}, "after": {"eV_against_the_top_on_the_structures_mesh": -0.36, "parting_C23–H24_Å": 2.29, "bonded": "Rh to 2 Rh; C to 1 Rh (×5); O to 1 Rh (×2); H to 3 Rh; H to 1 Rh"}}, "at_the_top": {"bonds_to_the_slab_Å": {"Rh1–Rh(s)": [2.84, 2.89], "C6–Rh(s)": [2.3], "O7–Rh(s)": [2.16], "C8–Rh(s)": [2.17], "C10–Rh(s)": [2.19], "O15–Rh(s)": [2.09], "C23–Rh(s)": [2.37], "H24–Rh(s)": [1.66], "H27–Rh(s)": [1.95]}, "own_bonds_Å": {"C2–C6": 1.51, "Rh1–O7": 2.11, "C6–O7": 1.36, "C6–C8": 1.44, "C8–C10": 1.47, "C10–C11": 1.51, "Rh1–O15": 2.13, "C10–O15": 1.39, "Rh1–C16": 2.14, "Rh1–C18": 2.19, "C16–C18": 1.41, "C18–C20": 1.52, "C20–C23": 1.52, "Rh1–C26": 2.15, "C23–C26": 1.49, "Rh1–C28": 2.11, "C26–C28": 1.43, "C28–C30": 1.52, "C16–C33": 1.51, "C30–C33": 1.54}, "bader_charge_e": 0.08, "bader_charges_e": {"Rh1": 0.63, "C2": 0.02, "C6": 0.53, "O7": -1.02, "C8": -0.09, "C10": 0.45, "C11": 0.03, "O15": -0.99, "C16": -0.06, "C18": -0.09, "C20": 0.04, "C23": -0.08, "C26": -0.12, "C28": -0.06, "C30": 0.06, "C33": 0.05}, "work_function_eV": {"the_layer_alone": 6.86, "with_it": 5.16}, "wavenumbers_cm-1": "908i 58 76 88 97 119 123 137 142 184 187 195 224 233 242 251 278 290 303 315 319 336 356 378 386 402 424 432 446 488 500 518 528 561 578 633 670 689 773 800 805 819 834 847 857 892 906 920 935 940 961 979 984 989 990 992 1023 1027 1066 1072 1132 1159 1159 1185 1193 1210 1216 1235 1258 1271 1282 1318 1328 1346 1348 1357 1392 1397 1400 1414 1418 1419 1423 1427 1462 1469 1726 2519 2885 2900 2911 2941 2956 2965 2974 3006 3016 3017 3017 3034 3038 3058 3065 3070 3072", "to_the_nearest_spectators_Å": ["H22–O(l) 2.33", "H9–O(l) 2.37", "H25–O(l) 2.40"], "structure_Å": "Rh1 0.00 0.00 2.38; C2 -1.77 3.85 2.80; H3 -1.38 3.71 3.82; H4 -1.08 4.56 2.31; H5 -2.77 4.28 2.86; C6 -1.75 2.51 2.11; O7 -0.49 2.02 1.99; C8 -2.96 1.74 2.05; H9 -3.82 2.24 2.50; C10 -3.13 0.28 1.97; C11 -4.00 -0.33 3.05; H12 -3.46 -0.22 4.01; H13 -4.17 -1.39 2.88; H14 -4.96 0.19 3.13; O15 -1.98 -0.47 1.76; C16 1.06 0.69 4.10; H17 0.85 1.76 4.16; C18 2.03 0.30 3.15; H19 2.50 1.11 2.59; C20 2.82 -0.99 3.20; H21 2.86 -1.40 4.23; H22 3.86 -0.81 2.92; C23 2.19 -2.05 2.29; H24 2.55 -1.06 1.12; H25 2.65 -3.04 2.41; C26 0.70 -2.03 2.38; H27 0.17 -2.79 1.72; C28 -0.09 -1.76 3.54; H29 -1.12 -2.11 3.45; C30 0.42 -1.60 4.96; H31 -0.34 -2.02 5.64; H32 1.32 -2.20 5.12; C33 0.65 -0.12 5.31; H34 1.40 -0.01 6.11; H35 -0.29 0.31 5.70; Rh(s) -1.36 -0.01 -0.18; Rh(s) 1.34 0.09 -0.13; Rh(s) -2.69 2.43 0.01; Rh(s) -0.05 2.35 -0.10; Rh(s) -4.02 0.09 -0.02; Rh(s) 2.66 -2.26 -0.02; Rh(s) 0.02 -2.29 -0.15; O(l) 5.24 1.02 2.50; O(l) -5.91 3.35 2.65; O(l) 2.56 -5.43 2.52"}}, "notes": ["In RPBE the reactant lies above the free molecule at this structure, so barriers and rates from that state mean little there."], "doubts": ["The barrier to getting through the layer from the gas has no estimate here, and may be what limits this step."], "run_times": ["a search for a fragment's layers with the learned potential PET-MAD (162 atoms): 3,281 s on 16 vCPUs (AMD EPYC).", "anneals by molecular dynamics, and relaxations with a learned potential, and not DFT (118 atoms): 119 s on one shared H100.", "relaxations with a learned potential, and not DFT (118 atoms): 2 s on one shared H100.", "rev-vdW-DF2 relaxation of a slab in our DFT code, 4 runs (118 atoms): 148 to 1,410 s each on 16 vCPUs (AMD EPYC, Intel Xeon).", "rev-vdW-DF2 single point on a slab in our DFT code, with a search for lower electronic states, 3 runs (118 to 153 atoms): 72 to 1,087 s each on 16 vCPUs (AMD EPYC).", "a search for a fragment's poses with the learned potential PET-MAD (135 atoms): 2,110 s on 16 vCPUs (AMD EPYC).", "a search for a step's saddles with the learned potential PET-MAD, 2 runs (135 to 153 atoms): 2,109 to 3,451 s each on 16 vCPUs (AMD EPYC, Intel Xeon).", "a search for a fragment's poses among spectators with the learned potential PET-MAD (153 atoms): 4,240 s on 16 vCPUs (Intel Xeon).", "rev-vdW-DF2 search for a saddle and its ends in our DFT code, with the learned potential PET-MAD choosing the steps (153 atoms): 2,416 s on 16 vCPUs (Intel Xeon).", "r²SCAN+rVV10 single point on a slab in our DFT code, with a search for lower electronic states, 2 runs (118 to 153 atoms): 426 to 504 s each on 16 vCPUs (AMD EPYC).", "optB88-vdW single point on a slab in our DFT code, with a search for lower electronic states, 2 runs (118 to 153 atoms): 155 to 162 s each on 16 vCPUs (AMD EPYC).", "RPBE single point on a slab in our DFT code, with a search for lower electronic states, 2 runs (118 to 153 atoms): 99 to 161 s each on 16 vCPUs (AMD EPYC, Intel Xeon).", "rev-vdW-DF2 force constants of an adsorbate by finite differences in our DFT code, 6 runs (153 atoms): 1,599 to 4,348 s each on 16 vCPUs (AMD EPYC, Intel Xeon)."]}